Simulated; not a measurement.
{"formula": "BaAgAuBi2", "space_group": "P2_1/m", "property": "electric field gradients and quadrupole couplings", "method": {"name": "r²SCAN+rVV10", "program": "dft", "known_error": "These runs use's own PAW data, which differ from the ground state's."}, "notes": ["Spin–orbit coupling is left out, which can move the gradients at and beside Au and Bi. In our tests it moved some heavy elements' by next to nothing, and Bi's in Bi₂Se₃ by over half."], "caution": "Some of these results are doubtful; see the notes after them.", "values": {"sites": {"Ba": {"Vzz_1e21_V_per_m2": -2.2, "asymmetry": 0.6, "isotope": "137Ba", "quadrupole_coupling_size_MHz": 12.5, "highest_NQR_line_MHz": 6.64}, "Ag": {"Vzz_1e21_V_per_m2": -3.05, "asymmetry": 0.48}, "Au": {"Vzz_1e21_V_per_m2": 7.66, "asymmetry": 0.14, "isotope": "197Au", "quadrupole_coupling_size_MHz": 101, "highest_NQR_line_MHz": 50.8}, "Bi1": {"Vzz_1e21_V_per_m2": -10.6, "asymmetry": 0.74, "Vzz_axis": "towards a neighbouring Au", "isotope": "209Bi", "quadrupole_coupling_size_MHz": 109, "highest_NQR_line_MHz": 17.3}, "Bi2": {"Vzz_1e21_V_per_m2": -58.8, "asymmetry": 0.21, "Vzz_axis": "along c", "isotope": "209Bi", "quadrupole_coupling_size_MHz": 600, "highest_NQR_line_MHz": 99.6}}}, "structure": {"cell": {"a": 5.081, "b": 4.876, "c": 11.518, "beta": 91.23}, "sites": [["Ba", "2e", 0.2286, 0.25, 0.2391], ["Ag", "2e", 0.2506, 0.25, 0.6365], ["Au", "2e", 0.8275, 0.25, 0.0016], ["Bi", "2e", 0.3186, 0.25, 0.8788], ["Bi", "2e", 0.7475, 0.25, 0.5031]], "relaxed_in": "r²SCAN+rVV10", "starting_structure": "a calculated one, made by putting other elements into a structure from the Materials Project or the Crystallography Open Database and relaxing it with the learned potential PET-OMat"}, "ground_state": {"method": "r²SCAN+rVV10", "program": "dft", "energy_above_hull_meV_per_atom": 52, "magnetic_order": "none"}, "notes_on_the_results": {"notes": ["The gradients are for atoms at rest. Vzz is the tensor's principal value of largest size. A coupling is the size of eQVzz/h, for the isotope's tabulated quadrupole moment Q (Stone, IAEA, INDC(NDS)-0833, 2021, and for Bi arXiv:2503.19488). A site's number counts its element's sites in the structure's order.", "By Löwdin's projections in the DFT code, Bi1's p orbital along the axis of Vzz holds 1.26 electrons, and the two across it 1.21 each on average; Bi2's p orbital along the axis of Vzz holds 1.38 electrons, and the two across it 1.08 each on average. These counts move charge from anions to cations, so they compare only between sites with like neighbours, and to about 0.03 electron. In our tests such counts followed large changes of a gradient, but not always those of about 10%.", "The gradient at Au is less sure than the known error says. Those of linear gold(I) were 11 to 38% too small, and those of square-planar gold(III) up to 1.9 mm/s off, most of all where the measured one is near zero.", "At Ba, Ag and Au, a coarser mesh of k-points may change the gradient by up to a quarter, or by 0.04 × 10²¹ V/m² where it is small."]}, "run_times": {"this_property": ["r²SCAN+rVV10 single point with electric field gradients (10 atoms, 1,408 k-points): 73 s on 16 vCPUs (Intel Xeon).", "r²SCAN+rVV10 single point with electric field gradients on a coarser k-mesh as a check (10 atoms, 648 k-points): 92 s on 4 vCPUs (Intel Xeon).", "r²SCAN+rVV10 single point (10 atoms, 294 k-points): 25 s on 16 vCPUs (AMD EPYC).", "Together these used 32 vCPU-minutes."]}}